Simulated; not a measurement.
{"formula": "Zn2Fe7O12", "space_group": "I4_1/amd", "property": "electronic permittivity and Born charges", "method": {"name": "HSE06 perturbation theory, with the ions held, on the structure from r²SCAN+U (U = 2.5 eV on Fe), in its magnetic order", "program": "dft", "known_error": "In our tests of HSE06 on 15 magnetic insulators, beside four in which it gave no value or didn't finish, the electronic permittivity was typically 6% from the measured one, and no crystal's mean error was much over 10%, except in two compounds of Eu, whose values were 20 and 51% too high."}, "notes": ["The indices and the reflectance, at normal incidence, hold well below the gap and above the vibrations, and the polarisability is by Clausius and Mossotti's relation. A single permittivity is a mean over directions, and the single index and the reflectance follow from the mean electronic permittivity. The principal indices are listed lowest first, and the birefringence is their spread.", "Tensors have x along a and y in the plane of a and b, and a Born tensor is that of the atom at its site's listed position, with a row for each direction of the field. An element's sites are numbered in the structure's order.", "The structure's stability wasn't tested in HSE06.", "The remaining notes are on the crystal's structure and ground state.", "In our tests on oxides, the gap in r²SCAN with a U missed measured ones by 0.5 eV on average, and was about as often too wide as too narrow.", "r²SCAN+U can choose the wrong magnetic order, or give one to a crystal that really has none."], "caution": "Some of these results are doubtful; see the notes after them.", "structure": {"origin_choice": 2, "cell": {"a": 5.968, "c": 25.561}, "sites": [["Zn", "8e", 0, 0.25, 0.2082], ["Fe", "4a", 0, 0.75, 0.125], ["Fe", "8c", 0, 0, 0], ["Fe", "16h", 0, 0.0003, 0.333], ["O", "16h", 0, 0.0184, 0.4129], ["O", "16h", 0, 0.0183, 0.7467], ["O", "16h", 0, 0.0199, 0.079]], "relaxed_in": "r²SCAN+U (U = 2.5 eV on Fe)", "starting_structure": "a calculated one from the Materials Project"}, "values": {"electronic_permittivity": 4.9, "refractive_index": 2.21, "principal_refractive_indices": [2.2, 2.219, 2.219], "birefringence": 0.019, "reflectance_below_the_gap": 0.143, "electronic_polarisability_Å3_per_formula_unit": 30.7, "electronic_permittivity_tensor": [[4.93, 0, 0], [0, 4.93, 0], [0, 0, 4.84]], "born_charges_e": [{"site": "Zn", "mean": 2.41, "tensor": [[2.39, 0, 0], [0, 2.42, 0], [0, 0, 2.42]]}, {"site": "Fe1", "mean": 2.67, "tensor": [[2.92, 0, 0], [0, 2.92, 0], [0, 0, 2.18]]}, {"site": "Fe2", "mean": 3.47, "tensor": [[2.74, 0, 0], [0, 4.08, 0.84], [0, 0.97, 3.58]]}, {"site": "Fe3", "mean": 3.52, "tensor": [[2.94, 0, 0], [0, 4.18, 0.97], [0, 0.97, 3.45]]}, {"site": "O1", "mean": -2.36, "tensor": [[-2.38, 0, 0], [0, -2.38, -0.01], [0, 0, -2.33]]}, {"site": "O2", "mean": -2.34, "tensor": [[-2.34, 0, 0], [0, -2.33, 0.03], [0, 0, -2.35]]}, {"site": "O3", "mean": -2.43, "tensor": [[-2.39, 0, 0], [0, -2.57, 0.1], [0, -0.06, -2.31]]}]}, "ground_state": {"method": "r²SCAN+U", "program": "dft", "energy_above_hull_meV_per_atom": 6, "magnetic_order": "ferrimagnetic"}, "notes_on_the_results": {"notes": ["Those differ slightly, which adds to the error of any difference between the runs, and can by itself fail a check.", "The field's first k-mesh was too coarse, so HSE06's response is from a finer one.", "Where the gap without exact exchange is narrow or closed, as it is here, HSE06's electronic permittivity can be far off."]}, "run_times": {"this_property": ["HSE06 single point (42 atoms, 9 k-points, spin-polarised): 7.9 min on 16 vCPUs (AMD EPYC).", "HSE06 DFPT permittivity and Born charges with their ground state (42 atoms, 9 k-points, spin-polarised): 42 min on 32 vCPUs (Intel Xeon).", "PBEsol+U single point, 2 runs (42 atoms, 25 k-points, spin-polarised): 26 to 52 s each on 4 vCPUs (Intel Xeon).", "PBEsol+U single point (42 atoms, 243 k-points, spin-polarised): 49 s on 16 vCPUs (Intel Xeon).", "PBEsol+U search for the lowest filling of the orbitals (42 atoms, 9 k-points, spin-polarised, light settings): 6.6 min on 4 vCPUs (Intel Xeon Platinum 8488C).", "PBEsol+U single point with band energies, 2 runs (42 atoms, 243 k-points, spin-polarised): 41 s (bands at 3 k-points) and 75 s (bands at 60 k-points) on 16 vCPUs (Intel Xeon).", "HSE06 DFPT permittivity and Born charges with their ground state (42 atoms, 75 k-points, further k-points of its own for the field's response, spin-polarised): 1.7 h on 32 vCPUs (Intel Xeon).", "Together these used 80 vCPU-hours."]}}